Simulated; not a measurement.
{"formula": "MgZnO2", "space_group": "Pmc2_1", "property": "large polarons", "method": {"name": "r²SCAN, by Fröhlich's model and Feynman's solution of it, from the band masses, the Born charges and the vibrations at Γ", "program": "dft", "known_error": "In our tests on six simple semiconductors and halides, the electrons' coupling lay within 20% of the value that follows from measurements in five (listed by Devreese, arXiv:cond-mat/0004497) and was half of it in CuCl (whose measured phonon we took from memory), and holes, edges of d or f bands and compounds of Pb, Bi or Po weren't tested."}, "notes": ["Masses are in electron masses, at the polar phonons' energy from each band edge, and α is the Fröhlich coupling. The model leaves out short-range forces, which can trap a carrier whatever its α.", "The remaining notes are on the crystal's structure and ground state.", "The gap in r²SCAN is typically 20 to 30% too narrow, by our tests."], "caution": "Some of these results are doubtful; see the notes after them.", "structure": {"cell": {"a": 3.265, "b": 5.614, "c": 5.153}, "sites": [["Mg", "2a", 0, 0.1706, 0], ["Zn", "2b", 0.5, 0.3329, 0.5002], ["O", "2a", 0, 0.1638, 0.6163], ["O", "2b", 0.5, 0.3324, 0.1146]], "relaxed_in": "r²SCAN", "starting_structure": "an ordered model of a disordered alloy, made by putting other elements into a structure from the Materials Project or the Crystallography Open Database and relaxing it with the learned potential PET-OMat"}, "values": {"electron_frohlich_coupling": 1.13, "electron_polaron_binding_meV": 88, "electron_polaron_mass_m_e": 0.37, "hole_frohlich_coupling": 3.97, "hole_polaron_binding_meV": 325, "hole_polaron_mass_m_e": 12, "mean_longitudinal_polar_phonon_meV": 77}, "ground_state": {"method": "r²SCAN", "program": "dft", "energy_above_hull_meV_per_atom": 51, "magnetic_order": "none"}, "notes_on_the_results": {"notes": ["ε∞ is 3.39 and ε₀ is 7.04, and 1/ε∞ − 1/ε₀, as a mean over directions, is 0.153. The longitudinal polar modes that screen most lie between 65 and 83 meV.", "Electrons, at Γ: the conductivity mass is 0.31, and α uses ⟨√m⟩² = 0.31. Summed over the polar modes, α is 1.13, and with a mean phonon of 77 meV the length √(ħ/2mω) is 12.7 Å. The polaron is bound by 88.2 meV, and its mass is 0.37.", "Holes, at Γ: the conductivity mass is 3.3, and α uses ⟨√m⟩² = 3.8, over 2 bands. Summed over the polar modes, α is 3.97, and with a mean phonon of 77 meV the length √(ħ/2mω) is 3.6 Å. The polaron is bound by 325 meV, and its mass is 12. With the band's anisotropy, the coupling is taken to add to the polaron's mass as α = 4.81 would in a round band. The bands' mixing, which is left out, would make the polaron heavier. By direction and band, the masses run from about 1.7 to 14 or more, so one mass stands for them only roughly. So heavy a carrier, with so short a length, may really be a small polaron, which this model doesn't describe."]}, "run_times": {"this_property": ["r²SCAN DFPT Γ-point phonons, permittivity and Born charges with their ground state (8 atoms, 160 k-points, further k-points of its own for the field's response): 16 s on 16 vCPUs (AMD EPYC).", "r²SCAN single point with band energies (8 atoms, 90 k-points, bands at 56 k-points): 7 s on 4 vCPUs (AMD EPYC).", "Together these used 4.7 vCPU-minutes."]}}